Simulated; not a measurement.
{"formula": "Ba3Th2UN6", "space_group": "C2/m", "property": "altermagnetism and spin splitting", "method": {"name": "r²SCAN", "program": "dft", "known_error": "Its classing of a given order agreed with a second analysis for all 137 antiferromagnets in our tests, so it is as sure as the calculated order and structure."}, "notes": ["The values leave out spin–orbit coupling.", "The remaining notes are on the crystal's structure and ground state.", "A partly filled 5f shell has several states in r²SCAN, and a calculation can end in one that is up to 0.1 eV per atom above the lowest, with another gap and another ranking of the magnetic orders. In our tests, r²SCAN's volumes for metals with moments on uranium ran from 4% too small to 7% too large. In our tests against measurement, r²SCAN bound U₂N₃ too strongly, by 0.12 to 0.15 eV per atom, though it had UN's formation energy right.", "The moments on uranium are the spins alone, without the orbital moment, which opposes the spin and is usually as large or larger. The real moments on uranium, and their order, may be quite different, and in many such metals they vanish.", "DFT can miss strong correlation in the 5f bands of uranium, so the real states at the Fermi level may be quite different.", "r²SCAN can give a metal moments that are too large, or that the real one lacks, and can choose the wrong order."], "caution": "The crystal's structure or ground state is in some doubt; see the notes after the results.", "values": {"is_altermagnet": false, "largest_spin_moment_within_a_sphere_μB": 0.86}, "structure": {"cell": {"a": 6.404, "b": 11.08, "c": 6.77, "beta": 108.36}, "sites": [["Ba", "2a", 0, 0, 0], ["Ba", "4g", 0, 0.3339, 0], ["Th", "4h", 0, 0.1667, 0.5], ["U", "2d", 0, 0.5, 0.5], ["N", "4i", 0.2493, 0, 0.6857], ["N", "8j", 0.2164, 0.3445, 0.6821]], "relaxed_in": "r²SCAN", "starting_structure": "a calculated one from the Alexandria database"}, "ground_state": {"method": "r²SCAN", "program": "dft", "energy_above_hull_meV_per_atom": 0, "magnetic_order": "antiferromagnetic", "kind_of_order_is_decided_in_this_method": false}, "notes_on_the_results": {"notes": ["In the calculated order, spins are parallel out to 6.40 Å, and opposed in all of the U–U pairs at 6.77 Å and in all at 7.72 Å. The real crystal's pattern can be another.", "It isn't an altermagnet, since a translation takes one spin's atoms to the other's, which makes the two spins' bands the same at every k-point. None of the orders that were searched is one.", "The remaining notes are on the crystal's structure and ground state.", "The magnetic order is undecided, since the lowest states are too close to rank with confidence."]}}